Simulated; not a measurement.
{"formula": "RbUBS4", "space_group": "P2_1/m", "property": "Bader charges", "method": {"name": "r²SCAN, with Bader's analysis of the density", "program": "our DFT code", "known_error": "In our tests on over 100 crystals, our DFT code's and VASP's mean charges of an element differed by 0.01 e in the median, and by about 0.3 e at most, in perchlorates, where our DFT code's match a calculation with all the electrons."}, "notes": ["A Bader charge is not an oxidation state: in a salt it's usually smaller, and in an alloy it also counts how the atoms share the space.", "Our own script averages the atoms' charges, and gives any maximum of the density on a bond between two like atoms of a non-metal or metalloid to those atoms.", "The values leave out spin–orbit coupling.", "The remaining notes are on the crystal's structure and ground state.", "A partly filled 5f shell has several states in r²SCAN, and a calculation can end in one that is up to 0.1 eV per atom above the lowest, with another gap and another ranking of the magnetic orders.", "The ground state's moments on uranium are the spins alone, without the orbital moments that spin–orbit coupling brings. The real moments on uranium, and their order, may be quite different, or they may vanish.", "r²SCAN puts the filled 5f levels of uranium too high and the empty ones too low, so the real gap may be much wider than r²SCAN's.", "r²SCAN can choose the wrong magnetic order, or give one to a crystal that really has none."], "caution": "The crystal's structure or ground state is in some doubt; see the notes after the results.", "values": {"mean_charges_e": {"Rb": 0.85, "U": 2.15, "B": 1.56, "S": -1.14}, "mean_basin_volumes_Å3": {"Rb": 28.3, "U": 19.3, "B": 3.8, "S": 28.2}}, "structure": {"cell": {"a": 6.056, "b": 6.359, "c": 9.057, "beta": 109.59}, "sites": [["Rb", "2e", 0.2106, 0.25, 0.4371], ["U", "2e", 0.6901, 0.25, 0.948], ["B", "2e", 0.1287, 0.25, 0.83], ["S", "2e", 0.1624, 0.25, 0.0534], ["S", "2e", 0.8072, 0.25, 0.6902], ["S", "4f", 0.2944, 0.0067, 0.7928]], "relaxed_in": "r²SCAN", "starting_structure": "a calculated one from the Alexandria database"}, "ground_state": {"method": "r²SCAN", "program": "our DFT code", "energy_above_hull_meV_per_atom": 0, "magnetic_order": "ferromagnetic", "kind_of_order_is_decided_in_this_method": false}, "notes_on_the_results": {"notes": ["The remaining notes are on the crystal's structure and ground state.", "The magnetic order is undecided, since the lowest states are too close to rank with confidence."]}, "run_times": {"this_property": ["Our DFT code, r²SCAN single point with Bader charges (14 atoms, 120 k-points, spin-polarised): 45 s on 16 vCPUs (Intel Xeon)."]}}